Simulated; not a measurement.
{"formula": "Nb6Mo5Mn", "space_group": "Immm", "property": "electric field gradients and quadrupole couplings", "method": {"name": "r²SCAN", "program": "dft", "known_error": "In our tests on 74 crystals, none a known magnet or with a U, 83 quadrupole couplings lay typically 10% from the measured ones, but small ones can be far off, and in four salts with nearly degenerate d orbitals Fe's Mössbauer splittings were mostly 1.6 to 3 times too large."}, "notes": ["The gradients are those of the magnetic state, whose order, uneven filling of the orbitals or slight distortion can give a site a gradient or an asymmetry that the structure's symmetry forbids.", "The remaining notes are on the crystal's structure and ground state.", "r²SCAN can give a metal moments that are too large, or that the real one lacks, and can choose the wrong order."], "caution": "Some of these results are doubtful; see the notes after them.", "values": {"sites": null}, "structure": {"cell": {"a": 4.531, "b": 6.42, "c": 13.65}, "sites": [["Nb", "4g", 0, 0.2467, 0], ["Nb", "8l", 0, 0.2517, 0.3321], ["Mo", "2b", 0, 0.5, 0.5], ["Mo", "4i", 0, 0, 0.1672], ["Mo", "4j", 0.5, 0, 0.3372], ["Mn", "2c", 0.5, 0.5, 0]], "relaxed_in": "r²SCAN", "starting_structure": "a calculated one from the Alexandria database"}, "ground_state": {"method": "r²SCAN", "program": "dft", "energy_above_hull_meV_per_atom": 26, "magnetic_order": "antiferromagnetic"}, "notes_on_the_results": {"notes": ["The gradients are for atoms at rest. Vzz is the tensor's principal value of largest size, in 10²¹ V/m², and η its asymmetry. C_Q is the size of eQVzz/h, for ⁹³Nb, which has spin 9/2 and Q = −320 mb (Stone, IAEA, INDC(NDS)-0833, 2021). A site's number counts its element's sites in the structure's order. None is given as a value, since a gradient at Nb didn't settle.", "The gradient at Nb1 didn't settle, since its Vzz of about +1.00 changes by 0.27 on a coarser mesh of k-points.", "The gradient at Nb2 didn't settle, since its Vzz of about +0.83 changes by 0.23 on a coarser mesh of k-points.", "Vzz at other sites: Mo1 +5.14, Mo2 +0.16, Mo3 −2.43, Mn +0.57 (with η = 0.88, so of unsure sign). Vzz at Mo2 is unsure, since it changes much with the k-points.", "At another element's site that isn't called unsure, a coarser mesh of k-points may change the gradient by up to a quarter, or by 0.04 × 10²¹ V/m² where it is small."]}, "run_times": {"this_property": ["r²SCAN single point with electric field gradients, 2 runs (24 atoms, spin-polarised): 53 s (216 k-points) and 1.7 min (480 k-points) on 16 vCPUs (AMD EPYC)."]}}